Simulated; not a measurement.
{"formula": "KCu2AsS3", "space_group": "P-1", "property": "band gap", "method": {"name": "HSE06, without phonons or spin–orbit coupling, but for the values that name the coupling", "program": "dft", "known_error": "In our tests on 80 compounds of Cu or Ag, HSE06 missed the measured gap by 0.35 eV on average, and was usually too narrow."}, "notes": ["HSE06's band edges were sought on its k-mesh, at points where the ground state's bands lie at or near their edges, and where its own levels pointed to a narrower gap. So a place that symmetry doesn't fix is usually taken from those bands, and is only rough.", "Coordinates of k are in the reciprocal axes of the conventional cell."], "values": {"band_gap_eV": 2.16, "gap_type": "indirect", "valence_top_at": "Γ", "conduction_bottom_at": "near k = (0.14, 0.34, −0.04)", "least_direct_gap_eV": 2.2, "least_direct_gap_at": "Γ", "band_gap_with_spin_orbit_eV": 2.15}, "structure": {"cell": {"a": 6.296, "b": 8.884, "c": 10.322, "alpha": 90.68, "beta": 91.28, "gamma": 90.52}, "sites": [["K", "2i", 0.2059, 0.4331, 0.127], ["K", "2i", 0.2897, 0.5638, 0.6297], ["Cu", "2i", -0.0027, 0.0951, 0.3329], ["Cu", "2i", 0.0709, 0.8473, 0.0436], ["Cu", "2i", 0.4359, 0.1393, 0.5382], ["Cu", "2i", 0.4834, 0.2449, 0.8542], ["As", "2i", 0.0322, 0.8173, 0.348], ["As", "2i", 0.4851, 0.9502, 0.8549], ["S", "2i", 0.1338, 0.3017, 0.8264], ["S", "2i", 0.1359, 0.2703, 0.4738], ["S", "2i", 0.1526, 0.0826, 0.1382], ["S", "2i", 0.3519, 0.7293, 0.9458], ["S", "2i", 0.3534, 0.6978, 0.3355], ["S", "2i", 0.3648, 0.9144, 0.646]], "relaxed_in": "r²SCAN", "starting_structure": "a calculated one from the Materials Project"}, "ground_state": {"method": "r²SCAN", "program": "dft", "energy_above_hull_meV_per_atom": 12, "band_gap_eV": 1.39, "magnetic_order": "none"}, "notes_on_the_results": {"notes": ["At their nearest, the two edges' k-points lie 0.28 Å⁻¹ apart.", "The gap with spin–orbit coupling is HSE06's, less the 0.01 eV that the coupling takes from the gap in r²SCAN on this structure."]}, "run_times": {"this_property": ["HSE06 single point with band energies (28 atoms, 24 k-points, bands at 6 k-points): 43 s on 32 vCPUs (AMD EPYC).", "r²SCAN+SOC single point with band energies (28 atoms, 18 k-points, with a search for the band edges over many further k-points): 38 s on 16 vCPUs (AMD EPYC).", "Together these used 33 vCPU-minutes.", "Of these, the runs added for a study of the band edges with spin–orbit coupling (methods run: r²SCAN+SOC) used 10 vCPU-minutes.", "A calculation may also rest on runs that weren't added for it."]}}